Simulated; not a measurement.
{"formula": "Y4Ni11In20", "space_group": "C2/m", "property": "Bader charges", "method": {"name": "r²SCAN, with Bader's analysis of the density", "program": "our DFT code", "known_error": "In our tests on over 100 crystals, our DFT code's and VASP's mean charges of an element differed by 0.01 e in the median, and by about 0.3 e at most, in perchlorates, where our DFT code's match a calculation with all the electrons."}, "notes": ["Sites are numbered by element in the order of the structure's list, and are given only where an element's atoms differ by 0.05 e or more.", "A Bader charge is not an oxidation state: in a salt it's usually smaller, and in an alloy it also counts how the atoms share the space.", "Our own script averages the atoms' charges, and gives any maximum of the density on a bond between two like atoms of a non-metal or metalloid to those atoms.", "Electrons between the atoms, as in an electride, count as an atom's unless the density has a maximum there."], "structure": {"cell": {"a": 22.503, "b": 4.311, "c": 16.522, "beta": 124.69}, "sites": [["Y", "4i", 0.2718, 0, 0.6753], ["Y", "4i", 0.3818, 0, 0.1684], ["Ni", "2a", 0, 0, 0], ["Ni", "4i", 0.0056, 0, 0.694], ["Ni", "4i", 0.1525, 0, 0.3791], ["Ni", "4i", 0.2482, 0, 0.8838], ["Ni", "4i", 0.3657, 0, 0.3982], ["Ni", "4i", 0.4774, 0, 0.9001], ["In", "4i", 0.0405, 0, 0.8781], ["In", "4i", 0.1024, 0, 0.4917], ["In", "4i", 0.1107, 0, 0.1903], ["In", "4i", 0.1278, 0, 0.6961], ["In", "4i", 0.2037, 0, 0.0024], ["In", "4i", 0.2543, 0, 0.2096], ["In", "4i", 0.2977, 0, 0.4969], ["In", "4i", 0.3857, 0, 0.9489], ["In", "4i", 0.4364, 0, 0.71], ["In", "4i", 0.4906, 0, 0.405]], "relaxed_in": "r²SCAN", "starting_structure": "a measured one from the Crystallography Open Database"}, "values": {"mean_charges_e": {"Y": 1.59, "Ni": -0.59, "In": 0.01}, "charges_of_unlike_sites_e": {"Ni1": -0.28, "Ni2": -0.67, "Ni3": -0.66, "Ni4": -0.7, "Ni5": -0.62, "Ni6": -0.46, "In1": -0.09, "In2": 0.11, "In3": -0.08, "In4": -0.02, "In5": -0.15, "In6": -0.2, "In7": -0.08, "In8": 0.24, "In9": 0.19, "In10": 0.14}, "mean_basin_volumes_Å3": {"Y": 16.3, "Ni": 15.8, "In": 21.0}}, "ground_state": {"method": "r²SCAN", "program": "our DFT code", "energy_above_hull_meV_per_atom": 11, "magnetic_order": "none"}, "run_times": {"this_property": ["Our DFT code, r²SCAN single point with Bader charges (35 atoms, 144 k-points): 99 s on 16 vCPUs (AMD EPYC)."]}}